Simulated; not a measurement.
{"formula": "TmNiGa4", "space_group": "Cmcm", "property": "surface energy and work function", "of": {"face": "(0 1 0)", "termination": "half a plane of Ga, with Ga at 1.04 Å beneath it as cut"}, "method": {"name": "r²SCAN on a slab", "program": "our DFT code", "known_error": "In our r²SCAN tests, work functions were 0.2 eV too low on average and up to 0.7 (37 faces of 16 crystals), and five elements' mean surface energies within 21% of measurement; compounds' are untested."}, "notes": ["The surface stress is rough: in our test on one face of a metal, it went from 0.8 to 1.9 N/m with the mesh and the thickness.", "The cut leaves half of one plane on each side, and a face that ends in a whole plane can have very different values.", "The slab is bare and stoichiometric. A learned potential (PET-OMat) chose its cut and starting positions, from which r²SCAN relaxed it. A reconstruction may have been missed, and no other thickness was tried.", "The remaining notes are on the crystal's structure and ground state.", "Tm is calculated as trivalent, with its 4f electrons held in the core, so their moment and levels are left out. Its PAW file is pslibrary's, regenerated with an added f projector that was set by agreement with VASP."], "structure": {"cell": {"a": 4.026, "b": 14.965, "c": 6.541}, "sites": [["Tm", "4c", 0, 0.3788, 0.25], ["Ni", "4c", 0, 0.7248, 0.25], ["Ga", "4a", 0, 0, 0], ["Ga", "4c", 0, 0.5695, 0.25], ["Ga", "8f", 0, 0.1848, 0.0516]], "relaxed_in": "r²SCAN", "starting_structure": "a calculated one from the Materials Project", "slab": {"atoms": 48, "thickness_A": 15.0, "surface_cell": {"a": 6.54, "b": 8.05, "gamma": 90.0}}}, "values": {"surface_energy_J_per_m2": 1.2, "work_function_eV": 4.36, "tensile_surface_stress_averaged_over_directions_N_per_m": 1.5, "outer_atoms_move_out_from_slab_middle_A": {"Ga": -0.18}}, "ground_state": {"method": "r²SCAN", "program": "our DFT code", "energy_above_hull_meV_per_atom": 0, "magnetic_order_without_4f_moments": "none"}, "notes_on_the_results": {"notes": ["The cut breaks 22.8 Ga–Ga (2.79 Å) and 22.8 Tm–Ga (2.85 to 3.16 Å) bonds per nm², for the two new faces together.", "Another cut of this face gives 1.28 J/m², as the mean of its two sides."]}, "run_times": {"this_property": ["The learned potential PET-OMat, first guess at the structure, which DFT may not use (12 atoms): 11 s on 4 vCPUs (AMD EPYC).", "The learned potential PET-OMat, screening and relaxations of candidate slabs, 3 runs (at most 112 atoms): from 25 s (1 face) to 6.2 min (14 faces) on 16 vCPUs (AMD EPYC), summing to 7.8 min.", "Our DFT code, r²SCAN relaxation in a fixed cell, 4 runs (cell with vacuum): from 38 s (24 atoms, 54 k-points, 5 steps) to 2.3 min (60 atoms, 20 k-points, 5 steps) on 16 vCPUs (AMD EPYC), summing to 5.1 min.", "Our DFT code, r²SCAN single point, 8 runs: from 32 s (12 atoms, 1,134 k-points) to 4.0 min (12 atoms, 1,188 k-points) on 16 vCPUs, summing to 11 min.", "Together these used 6.4 vCPU-hours.", "These runs were for 4 cuts of its faces together."]}}